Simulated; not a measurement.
{"formula": "MnF3", "space_group": "P-1", "property": "magnetocrystalline anisotropy and orbital moments", "method": {"name": "r²SCAN with spin–orbit coupling, in the projected form, by second variation, without the spins' canting", "program": "dft", "known_error": "Our tests hardly cover such a crystal, and so don't give its error. r²SCAN has no unique form for spins that can tilt. On 60 random magnets with small cells, in the DFT code but with older PAW data and coarser k-meshes, the spin–orbit part in its multicollinear form, which we trust less, differed from the projected form's by a median of 21%, and had the other sign for 6."}, "notes": ["The anisotropy field is 2K/M, the magnetic hardness is √(K/μ₀M²), and the bound on the energy product is for a coercivity as large as that field.", "An element's sites are numbered as they come in the structure.", "The remaining notes are on the crystal's structure and ground state.", "In our tests on five chlorides and bromides, the gap in r²SCAN with a U was up to 1.5 eV too narrow. We have tested no fluoride, whose gap may be several eV too narrow.", "r²SCAN+U can choose the wrong magnetic order, or give one to a crystal that really has none.", "With a U, an order of the d orbitals can distort a crystal far more than it really does."], "caution": "Some of these results are doubtful; see the notes after them.", "structure": {"cell": {"a": 5.145, "b": 5.341, "c": 7.57, "alpha": 89.69, "beta": 87.96, "gamma": 89.31}, "sites": [["Mn", "1a", 0, 0, 0], ["Mn", "1b", 0, 0, 0.5], ["Mn", "1e", 0.5, 0.5, 0], ["Mn", "1h", 0.5, 0.5, 0.5], ["F", "2i", 0.0953, 0.0168, 0.2665], ["F", "2i", 0.1845, 0.2884, 0.9551], ["F", "2i", 0.2059, 0.3135, 0.5476], ["F", "2i", 0.3017, 0.807, 0.9495], ["F", "2i", 0.309, 0.7956, 0.5465], ["F", "2i", 0.4047, 0.5213, 0.2332]], "relaxed_in": "r²SCAN+U (U = 1.7 eV on Mn)", "starting_structure": "a calculated one from the Materials Project"}, "values": {"anisotropy_constant_MJ_per_m3": 0.41, "anisotropy_energy_meV_per_magnetic_atom": 0.13, "easy_axis": "[1 0.17 0.69]", "hard_axis": "[1 0.05 −0.68]", "direction_is_clear_of_the_known_error": null, "anisotropy_field_T": 1.2, "magnetic_hardness_parameter": 0.8, "bound_on_the_energy_product_kJ_per_m3": 160, "spin_magnetisation_T": 0.9, "orbital_moments_μB": {"spins along [1 0.17 0.69]": {"Mn4": -0.019, "Mn3": -0.015, "Mn2": -0.014, "Mn1": -0.02}, "spins along [−0.13 1 −0.05]": {"Mn4": -0.008, "Mn3": -0.017, "Mn2": -0.019, "Mn1": -0.007}}}, "ground_state": {"method": "r²SCAN+U", "program": "dft", "energy_above_hull_meV_per_atom": 0, "magnetic_order": "ferromagnetic"}, "notes_on_the_results": {"notes": ["These values may be far off, even in sign, since it is an insulator whose Mn has 4 of one spin's d orbitals, and none of the other's, over 80% full.", "Spin–orbit coupling is added to the collinear state by second variation. In r²SCAN the spin moments within atomic spheres are Mn4 3.29, Mn3 3.27, Mn2 3.27, Mn1 3.29, F6 0.05, F1 0.05, F4 0.04, F5 0.04, F2 0.05, F3 0.05 μB. This calculation leaves out the U, so its moments and gap differ from the ground state's. Without spin–orbit coupling, and on a rough k-mesh, the gap is about 0.3 eV.", "The easiest direction comes out as [1 0.17 0.69]. Spins along [−0.13 1 −0.05] cost 0.133 meV per magnetic atom more, and along [1 0.05 −0.68], the hardest, 0.256. The barrier between the first two is K = 0.41 MJ/m³. In our tests on insulators semilocal functionals have missed by as much as this K, so which direction is easiest is in some doubt.", "In meV per magnetic atom, the energy along [−0.13 1 −0.05] less that along [1 0.17 0.69] is made of +0.137 from spin–orbit coupling in second variation and −0.004 from the dipolar fields between the atoms (without a sample's shape). Half the change in each element's spin–orbit energy is Mn +0.145, F −0.007. That splits what two elements cause together equally between them, and would add up to the first part if second order were exact.", "Orbital moments are means over a site's atoms, projected on orthogonalised (Löwdin) atomic orbitals, in second variation, and positive where parallel to the atom's spin.", "The dipolar part is summed over the spin density of the run without spin–orbit coupling. It leaves out each atom's field on itself, taking an atom to be all the points that lie nearest to it. With touching spheres as the atoms, it would be +0.002 meV per magnetic atom, in place of −0.004.", "In its projected form, r²SCAN sees the spin density only along the direction that is being tested, so a tilt of the spins away from that direction has no exchange field. Symmetry lets the spins cant when they lie along some of these directions. The projected form leaves out the energy of that canting, which can exceed the whole anisotropy, and reverse its sign. Second variation in the multicollinear form, which includes canting but can also give an ion a false anisotropy, above all one of spin ½, would make the whole energy along [−0.13 1 −0.05] less that along [1 0.17 0.69] +0.136 meV per magnetic atom, in place of +0.133.", "The finest k-mesh has 576 points, with a smearing of 0.05 eV. The directions are compared by their free energies at that smearing. The PAW data and the cutoff, of 627 eV, are the defaults of the DFT code.", "The anisotropy is for 0 K, and includes the dipolar energy. We haven't tested the orbital moments against measurements. The anisotropy belongs to the distorted crystal, and can be quite different in space group P2_1/m, with which the relaxation began.", "The remaining notes are on the crystal's structure and ground state.", "The crystal's relaxation moved far from the starting structure.", "The crystal's relaxation began in space group P2_1/m with 16 atoms in the primitive cell, and didn't keep that symmetry.", "The gap depends on the magnetic order: on the k-points of the final runs in r²SCAN+U, an order with opposed spins at +13.8 meV per Mn has a gap about 1.0 eV wider than the given order's."]}, "run_times": {"this_property": ["r²SCAN single point (16 atoms, 72 k-points, spin-polarised): 49 s on 4 vCPUs (Intel Xeon).", "NumPy and SciPy, dipolar sum over the spin density: 20 s on 4 vCPUs (Intel Xeon).", "r²SCAN single point with force-theorem magnetic anisotropy, continued from the converged state, 2 runs (16 atoms, 72 k-points, 576-point k-mesh for the non-self-consistent bands, spin-polarised): 12 to 17 min each on 4 vCPUs (Intel Xeon).", "Together these used 2.0 vCPU-hours."]}}